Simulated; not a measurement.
{"series": "On ZnF₂(101), one Zn atom takes one CH₃ after another", "what_changes": "their number", "about": "These values are gathered from the members' own records, and the series may have further members that aren't given here. A pair of members is compared in the methods that have both. The methods disagree on it if two put it in opposite orders, each by more than any stated margin, and it's otherwise too close to tell if one is within that margin. Signs are counted likewise. A percentage is null where the mean size is within the margin. Agreement between methods doesn't show that they're right.", "quantities": [{"quantity": "the energy to take up the last ligand from its acid, in eV", "methods_and_checks": ["A model of a step in thermal atomic layer etching. Materials and reagents are varied systematically, so this pair needn't be a known or workable etch. Each value is the energy of its equation's right side less the left, so a large positive one is a very unfavourable step. What isn't in square brackets is a gas. Each gas is the one written molecule, though some would condense or form dimers, as those of Al and Ga do strongly. Plane-wave PAW DFT, with no zero-point terms. Learned potentials proposed the structures, r²SCAN+rVV10 converged them, and any other method is a single point on those. RPBE has no dispersion term, so can put a state that dispersion binds, as it does a large adsorbed molecule, far too high. This sort missed our check against the temperatures at which chlorosilanes and TiCl₄ begin to etch fluoride powders, which tests only an order. Over 17 cases, the energy of an atom's whole removal from one flat face in r²SCAN+rVV10 put 28 of 38 like pairs (74%) in the measured order, where the mark was 75% and chance gives 50%. Those cases rest on seven slabs, and no other ligand or sort of surface was tested. With two or more ligands on the atom, one search alone can miss a far lower form. "], "members": [{"member": "1", "note": "[surface] + CH₄ → [Zn with 1 CH₃] + HF.", "r²SCAN+rVV10": 1.94, "HSE06-D3(BJ)": 1.84, "rev-vdW-DF2": 1.77, "RPBE": 1.89, "ωB97M-V": 1.92}, {"member": "2", "note": "[Zn with 1 CH₃] + CH₄ → [Zn with 2 CH₃] + HF. By a learned potential, the surface with 2 CH₃ on its Zn atom and 2 F fewer is metastable by about 1.0 eV.", "r²SCAN+rVV10": 1.92, "HSE06-D3(BJ)": 1.75, "rev-vdW-DF2": 1.7, "RPBE": 1.8, "ωB97M-V": 1.94}], "agreement": {"margin": 0.03, "all methods but RPBE": {"on_each_member's_sign": {"agree": 2, "disagree": 0}, "on_each_pair's_order": {"agree": 0, "disagree": 0, "too_close_to_tell": 1}}, "all methods": {"on_each_member's_sign": {"agree": 2, "disagree": 0}, "on_each_pair's_order": {"agree": 0, "disagree": 0, "too_close_to_tell": 1}}, "HSE06-D3(BJ) against r²SCAN+rVV10": {"on_each_member's_sign": {"agree": 2, "disagree": 0}, "on_each_pair's_order": {"agree": 0, "disagree": 0, "too_close_to_tell": 1}, "mean_difference": -0.135, "mean_absolute_difference_as_percent_of_the_mean_size": 7.0, "mean_absolute_difference_in_changes_between_members_as_percent_of_their_mean_size": null}, "rev-vdW-DF2 against r²SCAN+rVV10": {"on_each_member's_sign": {"agree": 2, "disagree": 0}, "on_each_pair's_order": {"agree": 0, "disagree": 0, "too_close_to_tell": 1}, "mean_difference": -0.195, "mean_absolute_difference_as_percent_of_the_mean_size": 10.1, "mean_absolute_difference_in_changes_between_members_as_percent_of_their_mean_size": null}, "ωB97M-V against r²SCAN+rVV10": {"on_each_member's_sign": {"agree": 2, "disagree": 0}, "on_each_pair's_order": {"agree": 0, "disagree": 0, "too_close_to_tell": 1}, "mean_difference": 0.0, "mean_absolute_difference_as_percent_of_the_mean_size": 1.0, "mean_absolute_difference_in_changes_between_members_as_percent_of_their_mean_size": null}, "RPBE against r²SCAN+rVV10": {"on_each_member's_sign": {"agree": 2, "disagree": 0}, "on_each_pair's_order": {"agree": 0, "disagree": 0, "too_close_to_tell": 1}, "mean_difference": -0.085, "mean_absolute_difference_as_percent_of_the_mean_size": 4.4, "mean_absolute_difference_in_changes_between_members_as_percent_of_their_mean_size": null}}}, {"quantity": "the energy for the atom to leave with its ligands, in eV", "methods_and_checks": ["A model of a step in thermal atomic layer etching. Materials and reagents are varied systematically, so this pair needn't be a known or workable etch. Each value is the energy of its equation's right side less the left, so a large positive one is a very unfavourable step. What isn't in square brackets is a gas. Each gas is the one written molecule, though some would condense or form dimers, as those of Al and Ga do strongly. Plane-wave PAW DFT, with no zero-point terms. Learned potentials proposed the structures, r²SCAN+rVV10 converged them, and any other method is a single point on those. RPBE has no dispersion term, so can put a state that dispersion binds, as it does a large adsorbed molecule, far too high. This sort missed our check against the temperatures at which chlorosilanes and TiCl₄ begin to etch fluoride powders, which tests only an order. Over 17 cases, the energy of an atom's whole removal from one flat face in r²SCAN+rVV10 put 28 of 38 like pairs (74%) in the measured order, where the mark was 75% and chance gives 50%. Those cases rest on seven slabs, and no other ligand or sort of surface was tested. With two or more ligands on the atom, one search alone can miss a far lower form. "], "members": [{"member": "1", "note": "[Zn with 1 CH₃] → [vacancy] + ZnF(CH₃).", "r²SCAN+rVV10": 2.4, "HSE06-D3(BJ)": 2.2, "rev-vdW-DF2": 1.77, "RPBE": 0.74, "ωB97M-V": 2.28}, {"member": "2", "note": "[Zn with 2 CH₃] → [vacancy] + Zn(CH₃)₂. By a learned potential, the surface with 2 CH₃ on its Zn atom and 2 F fewer is metastable by about 1.0 eV.", "r²SCAN+rVV10": 1.66, "HSE06-D3(BJ)": 1.52, "rev-vdW-DF2": 1.21, "RPBE": 0.06, "ωB97M-V": 1.45}], "agreement": {"margin": 0.03, "all methods but RPBE": {"on_each_member's_sign": {"agree": 2, "disagree": 0}, "on_each_pair's_order": {"agree": 1, "disagree": 0}}, "all methods": {"on_each_member's_sign": {"agree": 2, "disagree": 0}, "on_each_pair's_order": {"agree": 1, "disagree": 0}}, "HSE06-D3(BJ) against r²SCAN+rVV10": {"on_each_member's_sign": {"agree": 2, "disagree": 0}, "on_each_pair's_order": {"agree": 1, "disagree": 0}, "mean_absolute_difference_as_percent_of_the_mean_size": 8.4, "mean_absolute_difference_in_changes_between_members_as_percent_of_their_mean_size": 8.1}, "rev-vdW-DF2 against r²SCAN+rVV10": {"on_each_member's_sign": {"agree": 2, "disagree": 0}, "on_each_pair's_order": {"agree": 1, "disagree": 0}, "mean_difference": -0.54, "mean_absolute_difference_as_percent_of_the_mean_size": 26.6, "mean_absolute_difference_in_changes_between_members_as_percent_of_their_mean_size": 24.3}, "ωB97M-V against r²SCAN+rVV10": {"on_each_member's_sign": {"agree": 2, "disagree": 0}, "on_each_pair's_order": {"agree": 1, "disagree": 0}, "mean_difference": -0.165, "mean_absolute_difference_as_percent_of_the_mean_size": 8.1, "mean_absolute_difference_in_changes_between_members_as_percent_of_their_mean_size": 12.2}, "RPBE against r²SCAN+rVV10": {"on_each_member's_sign": {"agree": 2, "disagree": 0}, "on_each_pair's_order": {"agree": 1, "disagree": 0}, "mean_difference": -1.63, "mean_absolute_difference_as_percent_of_the_mean_size": 80.3, "mean_absolute_difference_in_changes_between_members_as_percent_of_their_mean_size": 8.1}}}, {"quantity": "the energy of the whole removal from this site, in eV", "methods_and_checks": ["A model of a step in thermal atomic layer etching. Materials and reagents are varied systematically, so this pair needn't be a known or workable etch. Each value is the energy of its equation's right side less the left, so a large positive one is a very unfavourable step. What isn't in square brackets is a gas. Each gas is the one written molecule, though some would condense or form dimers, as those of Al and Ga do strongly. Plane-wave PAW DFT, with no zero-point terms. Learned potentials proposed the structures, r²SCAN+rVV10 converged them, and any other method is a single point on those. RPBE has no dispersion term, so can put a state that dispersion binds, as it does a large adsorbed molecule, far too high. This sort missed our check against the temperatures at which chlorosilanes and TiCl₄ begin to etch fluoride powders, which tests only an order. Over 17 cases, the energy of an atom's whole removal from one flat face in r²SCAN+rVV10 put 28 of 38 like pairs (74%) in the measured order, where the mark was 75% and chance gives 50%. Those cases rest on seven slabs, and no other ligand or sort of surface was tested. With two or more ligands on the atom, one search alone can miss a far lower form. "], "members": [{"member": "1", "note": "[surface] + CH₄ → [vacancy] + ZnF(CH₃) + HF.", "r²SCAN+rVV10": 4.34, "HSE06-D3(BJ)": 4.04, "rev-vdW-DF2": 3.54, "RPBE": 2.63, "ωB97M-V": 4.19}, {"member": "2", "note": "[surface] + 2 CH₄ → [vacancy] + Zn(CH₃)₂ + 2 HF.", "r²SCAN+rVV10": 5.52, "HSE06-D3(BJ)": 5.11, "rev-vdW-DF2": 4.68, "RPBE": 3.75, "ωB97M-V": 5.3}], "agreement": {"margin": 0.03, "all methods but RPBE": {"on_each_member's_sign": {"agree": 2, "disagree": 0}, "on_each_pair's_order": {"agree": 1, "disagree": 0}}, "all methods": {"on_each_member's_sign": {"agree": 2, "disagree": 0}, "on_each_pair's_order": {"agree": 1, "disagree": 0}}, "HSE06-D3(BJ) against r²SCAN+rVV10": {"on_each_member's_sign": {"agree": 2, "disagree": 0}, "on_each_pair's_order": {"agree": 1, "disagree": 0}, "mean_difference": -0.355, "mean_absolute_difference_as_percent_of_the_mean_size": 7.2, "mean_absolute_difference_in_changes_between_members_as_percent_of_their_mean_size": 9.3}, "rev-vdW-DF2 against r²SCAN+rVV10": {"on_each_member's_sign": {"agree": 2, "disagree": 0}, "on_each_pair's_order": {"agree": 1, "disagree": 0}, "mean_difference": -0.82, "mean_absolute_difference_as_percent_of_the_mean_size": 16.6, "mean_absolute_difference_in_changes_between_members_as_percent_of_their_mean_size": 3.4}, "ωB97M-V against r²SCAN+rVV10": {"on_each_member's_sign": {"agree": 2, "disagree": 0}, "on_each_pair's_order": {"agree": 1, "disagree": 0}, "mean_difference": -0.185, "mean_absolute_difference_as_percent_of_the_mean_size": 3.8, "mean_absolute_difference_in_changes_between_members_as_percent_of_their_mean_size": 5.9}, "RPBE against r²SCAN+rVV10": {"on_each_member's_sign": {"agree": 2, "disagree": 0}, "on_each_pair's_order": {"agree": 1, "disagree": 0}, "mean_difference": -1.74, "mean_absolute_difference_as_percent_of_the_mean_size": 35.3, "mean_absolute_difference_in_changes_between_members_as_percent_of_their_mean_size": 5.1}}}, {"quantity": "the energy of the whole removal from the bulk crystal, in eV", "methods_and_checks": ["A model of a step in thermal atomic layer etching. Materials and reagents are varied systematically, so this pair needn't be a known or workable etch. Each value is the energy of its equation's right side less the left, so a large positive one is a very unfavourable step. What isn't in square brackets is a gas. Each gas is the one written molecule, though some would condense or form dimers, as those of Al and Ga do strongly. Plane-wave PAW DFT, with no zero-point terms. Learned potentials proposed the structures, r²SCAN+rVV10 converged them, and any other method is a single point on those. RPBE has no dispersion term, so can put a state that dispersion binds, as it does a large adsorbed molecule, far too high. This sort missed our check against the temperatures at which chlorosilanes and TiCl₄ begin to etch fluoride powders, which tests only an order. Over 17 cases, the energy of an atom's whole removal from one flat face in r²SCAN+rVV10 put 28 of 38 like pairs (74%) in the measured order, where the mark was 75% and chance gives 50%. Those cases rest on seven slabs, and no other ligand or sort of surface was tested. With two or more ligands on the atom, one search alone can miss a far lower form. "], "members": [{"member": "1", "note": "[Zn's share of the crystal] + CH₄ → ZnF(CH₃) + HF.", "r²SCAN+rVV10": 3.47, "HSE06-D3(BJ)": 3.13, "rev-vdW-DF2": 2.72, "RPBE": 1.84, "ωB97M-V": 3.31}, {"member": "2", "note": "[Zn's share of the crystal] + 2 CH₄ → Zn(CH₃)₂ + 2 HF.", "r²SCAN+rVV10": 4.65, "HSE06-D3(BJ)": 4.2, "rev-vdW-DF2": 3.85, "RPBE": 2.97, "ωB97M-V": 4.42}], "agreement": {"margin": 0.03, "all methods but RPBE": {"on_each_member's_sign": {"agree": 2, "disagree": 0}, "on_each_pair's_order": {"agree": 1, "disagree": 0}}, "all methods": {"on_each_member's_sign": {"agree": 2, "disagree": 0}, "on_each_pair's_order": {"agree": 1, "disagree": 0}}, "HSE06-D3(BJ) against r²SCAN+rVV10": {"on_each_member's_sign": {"agree": 2, "disagree": 0}, "on_each_pair's_order": {"agree": 1, "disagree": 0}, "mean_difference": -0.395, "mean_absolute_difference_as_percent_of_the_mean_size": 9.7, "mean_absolute_difference_in_changes_between_members_as_percent_of_their_mean_size": 9.3}, "rev-vdW-DF2 against r²SCAN+rVV10": {"on_each_member's_sign": {"agree": 2, "disagree": 0}, "on_each_pair's_order": {"agree": 1, "disagree": 0}, "mean_difference": -0.775, "mean_absolute_difference_as_percent_of_the_mean_size": 19.1, "mean_absolute_difference_in_changes_between_members_as_percent_of_their_mean_size": 4.2}, "ωB97M-V against r²SCAN+rVV10": {"on_each_member's_sign": {"agree": 2, "disagree": 0}, "on_each_pair's_order": {"agree": 1, "disagree": 0}, "mean_difference": -0.195, "mean_absolute_difference_as_percent_of_the_mean_size": 4.8, "mean_absolute_difference_in_changes_between_members_as_percent_of_their_mean_size": 5.9}, "RPBE against r²SCAN+rVV10": {"on_each_member's_sign": {"agree": 2, "disagree": 0}, "on_each_pair's_order": {"agree": 1, "disagree": 0}, "mean_difference": -1.66, "mean_absolute_difference_as_percent_of_the_mean_size": 40.8, "mean_absolute_difference_in_changes_between_members_as_percent_of_their_mean_size": 4.2}}}, {"quantity": "the energy to take up the last ligand from another reagent, in eV", "methods_and_checks": ["A model of a step in thermal atomic layer etching. Materials and reagents are varied systematically, so this pair needn't be a known or workable etch. Each value is the energy of its equation's right side less the left, so a large positive one is a very unfavourable step. What isn't in square brackets is a gas. Each gas is the one written molecule, though some would condense or form dimers, as those of Al and Ga do strongly. Plane-wave PAW DFT, with no zero-point terms. Learned potentials proposed the structures, r²SCAN+rVV10 converged them, and any other method is a single point on those. RPBE has no dispersion term, so can put a state that dispersion binds, as it does a large adsorbed molecule, far too high. This sort missed our check against the temperatures at which chlorosilanes and TiCl₄ begin to etch fluoride powders, which tests only an order. Over 17 cases, the energy of an atom's whole removal from one flat face in r²SCAN+rVV10 put 28 of 38 like pairs (74%) in the measured order, where the mark was 75% and chance gives 50%. Those cases rest on seven slabs, and no other ligand or sort of surface was tested. With two or more ligands on the atom, one search alone can miss a far lower form. "], "members": [{"member": "1", "note": "[surface] + Al(CH₃)₃ → [Zn with 1 CH₃] + AlF(CH₃)₂.", "r²SCAN+rVV10": -0.23, "HSE06-D3(BJ)": -0.2, "rev-vdW-DF2": -0.33, "ωB97M-V": -0.2}, {"member": "2", "note": "[Zn with 1 CH₃] + Al(CH₃)₃ → [Zn with 2 CH₃] + AlF(CH₃)₂. By a learned potential, the surface with 2 CH₃ on its Zn atom and 2 F fewer is metastable by about 1.0 eV.", "r²SCAN+rVV10": -0.25, "HSE06-D3(BJ)": -0.29, "rev-vdW-DF2": -0.41, "ωB97M-V": -0.18}]}, {"quantity": "the energy of the whole removal from this site by that reagent, in eV", "methods_and_checks": ["A model of a step in thermal atomic layer etching. Materials and reagents are varied systematically, so this pair needn't be a known or workable etch. Each value is the energy of its equation's right side less the left, so a large positive one is a very unfavourable step. What isn't in square brackets is a gas. Each gas is the one written molecule, though some would condense or form dimers, as those of Al and Ga do strongly. Plane-wave PAW DFT, with no zero-point terms. Learned potentials proposed the structures, r²SCAN+rVV10 converged them, and any other method is a single point on those. RPBE has no dispersion term, so can put a state that dispersion binds, as it does a large adsorbed molecule, far too high. This sort missed our check against the temperatures at which chlorosilanes and TiCl₄ begin to etch fluoride powders, which tests only an order. Over 17 cases, the energy of an atom's whole removal from one flat face in r²SCAN+rVV10 put 28 of 38 like pairs (74%) in the measured order, where the mark was 75% and chance gives 50%. Those cases rest on seven slabs, and no other ligand or sort of surface was tested. With two or more ligands on the atom, one search alone can miss a far lower form. "], "members": [{"member": "1", "note": "[surface] + Al(CH₃)₃ → [vacancy] + ZnF(CH₃) + AlF(CH₃)₂.", "r²SCAN+rVV10": 2.17, "HSE06-D3(BJ)": 2.0, "rev-vdW-DF2": 1.44, "RPBE": 0.57, "ωB97M-V": 2.08}, {"member": "2", "note": "[surface] + 2 Al(CH₃)₃ → [vacancy] + Zn(CH₃)₂ + 2 AlF(CH₃)₂.", "r²SCAN+rVV10": 1.18, "HSE06-D3(BJ)": 1.03, "rev-vdW-DF2": 0.47, "RPBE": -0.37, "ωB97M-V": 1.07}], "agreement": {"margin": 0.03, "all methods but RPBE": {"on_each_member's_sign": {"agree": 2, "disagree": 0}, "on_each_pair's_order": {"agree": 1, "disagree": 0}}, "all methods": {"on_each_member's_sign": {"agree": 1, "disagree": 1}, "on_each_pair's_order": {"agree": 1, "disagree": 0}}, "HSE06-D3(BJ) against r²SCAN+rVV10": {"on_each_member's_sign": {"agree": 2, "disagree": 0}, "on_each_pair's_order": {"agree": 1, "disagree": 0}, "mean_difference": -0.16, "mean_absolute_difference_as_percent_of_the_mean_size": 9.6, "mean_absolute_difference_in_changes_between_members_as_percent_of_their_mean_size": 2.0}, "rev-vdW-DF2 against r²SCAN+rVV10": {"on_each_member's_sign": {"agree": 2, "disagree": 0}, "on_each_pair's_order": {"agree": 1, "disagree": 0}, "mean_difference": -0.72, "mean_absolute_difference_as_percent_of_the_mean_size": 43.0, "mean_absolute_difference_in_changes_between_members_as_percent_of_their_mean_size": 2.0}, "ωB97M-V against r²SCAN+rVV10": {"on_each_member's_sign": {"agree": 2, "disagree": 0}, "on_each_pair's_order": {"agree": 1, "disagree": 0}, "mean_difference": -0.1, "mean_absolute_difference_as_percent_of_the_mean_size": 6.0, "mean_absolute_difference_in_changes_between_members_as_percent_of_their_mean_size": 2.0}, "RPBE against r²SCAN+rVV10": {"on_each_member's_sign": {"agree": 1, "disagree": 1}, "on_each_pair's_order": {"agree": 1, "disagree": 0}, "mean_difference": -1.57, "mean_absolute_difference_as_percent_of_the_mean_size": 94.0, "mean_absolute_difference_in_changes_between_members_as_percent_of_their_mean_size": 5.1}}}]}